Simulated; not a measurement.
{"formula": "Ce9YO20", "space_group": "P-1", "property": "orbital make-up of the electronic states", "method": {"name": "r²SCAN, with Löwdin's projections of the states", "program": "our DFT code", "known_error": "In our tests on 61 crystals, our DFT code and VASP agreed within 0.05 eV on a centre and 1 point on a share nine times in ten, but another choice of orbitals often changes a share by 10 to 60% of itself, and typically moves a centre by 0.1 eV, or by 0.3 for an early metal's d and 0.7 for a metal's p."}, "notes": ["Our DFT code projects the states on free atoms' orbitals, made orthogonal by Löwdin's method, and our own script averages over energy, so counts and shares are approximate.", "A shell's centre is the mean energy of the middle 80% of its filled states, over all its element's atoms, and its marks are the means around their 10% and 90% points. Its count includes its share of the bonds, so a formally empty shell has one too.", "What a shell has below the lowest energy that is counted, as in the 2s bands of N, O and F, is left out, so its count can be short.", "Energies are from the Fermi level, and states are counted down to −12 eV. A shell may have gaps between its marks, so its centre is a mean and needn't be a level. Weight in a distant band can pull a mark far out, and the centre too.", "Densities of states are of both spins, and are converged to about 5%, except beside narrow peaks and in dips. Those at the Fermi level are averaged over about 0.1 eV, so beside a steep edge they take in its tail.", "The rest of the states lies in shells that aren't named, such as most elements' outer s, or in no orbital, as between the atoms. Most metals' empty p shells aren't projected on, so their neighbours' counts and shares take in part of that weight.", "The d shells of Ce and Y are wide enough to take in part of the neighbours' states, so their weight in the filled states and at the Fermi level can be too high.", "These states are calculated without spin–orbit coupling, which would split Ce 4f.", "The remaining notes are on the crystal's structure and ground state.", "r²SCAN leaves the 4f electron of trivalent Ce at the Fermi level, which can make an insulator a metal. A partly filled 4f shell has several states in r²SCAN, and a calculation can end in one that is up to 0.1 eV per atom above the lowest."], "caution": "The crystal's structure or ground state is in some doubt; see the notes after the results.", "values": {"filled_shells": {"Ce 5d": {"electrons_per_atom": 1.3, "centre_eV": -2.47, "lower_mark_eV": -3.4, "upper_mark_eV": -1.0}, "Ce 4f": {"electrons_per_atom": 0.9, "centre_eV": -0.94, "lower_mark_eV": -2.1, "upper_mark_eV": -0.2}, "Y 4d": {"electrons_per_atom": 1.1, "centre_eV": -2.1, "lower_mark_eV": -3.1, "upper_mark_eV": -0.7}, "O 2p": {"electrons_per_atom": 4.6, "centre_eV": -1.5, "lower_mark_eV": -3.0, "upper_mark_eV": -0.3}}, "states_at_the_fermi_level_per_eV_per_atom": 0.53, "mean_states_per_eV_per_atom_in_ranges_from_the_fermi_level": {"−1.5 to 0 eV": 1.3, "−0.3 to 0 eV": 1.52, "0 to 0.3 eV": 0.12, "0 to 1.5 eV": 0.024}, "shares_at_the_fermi_level_percent": {"O 2p": 86, "Ce 4f": 9, "Ce 5d": 1, "the rest": 4}, "states_at_the_fermi_level_per_eV_per_atom_of_its_element": {"Ce 5d": 0.019, "Ce 4f": 0.16, "Y 4d": 0.045, "O 2p": 0.68}}, "structure": {"cell": {"a": 6.654, "b": 7.683, "c": 8.588, "alpha": 102.92, "beta": 97.41, "gamma": 106.78}, "sites": [["Ce", "1a", 0, 0, 0], ["Ce", "2i", 0.1998, 0.4002, 0.3979], ["Ce", "2i", 0.1994, 0.8986, 0.3982], ["Ce", "2i", 0.3972, 0.7985, 0.8007], ["Ce", "2i", 0.4002, 0.3012, 0.8013], ["Y", "1c", 0, 0.5, 0], ["O", "2i", 0.0502, 0.2225, 0.8485], ["O", "2i", 0.0495, 0.7266, 0.849], ["O", "2i", 0.1489, 0.6741, 0.5493], ["O", "2i", 0.1499, 0.175, 0.5485], ["O", "2i", 0.2521, 0.1254, 0.2495], ["O", "2i", 0.2524, 0.6261, 0.2515], ["O", "2i", 0.351, 0.075, 0.9504], ["O", "2i", 0.352, 0.5755, 0.9491], ["O", "2i", 0.4485, 0.0239, 0.6498], ["O", "2i", 0.4487, 0.5251, 0.6494]], "relaxed_in": "r²SCAN", "starting_structure": "a calculated one from the Materials Project"}, "ground_state": {"method": "r²SCAN", "program": "our DFT code", "energy_above_hull_meV_per_atom": 36, "magnetic_order": "none"}, "notes_on_the_results": {"notes": ["Within 1.5 eV of the Fermi level the density of states, per eV and atom and averaged over about 0.1 eV, is highest (1.81) at −0.25 eV. It stays above half of that from −1.38 to −0.03 eV. Within 1.5 eV of the Fermi level it is lowest (0.000) at +1.20 eV.", "The remaining notes are on the crystal's structure and ground state.", "The ground state's Fermi level lies less than 0.1 eV below a gap of about 2.2 eV, with 1 hole between them for every 30 atoms. A functional without exact exchange, or a high symmetry, can spread out a carrier that the real crystal traps."]}, "run_times": {"this_property": ["Our DFT code, r²SCAN single point with density of states (30 atoms, 150 k-points, 880-point k-mesh for the density of states): 8.5 min on 16 vCPUs (Intel Xeon)."]}}